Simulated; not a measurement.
{"formula": "Fe5Si2B", "space_group": "I4/mcm", "property": "Raman spectrum", "method": {"name": "harmonic modes at Γ, from force constants by displacements in r²SCAN", "program": "The DFT code, with our own scripts for the modes and their symmetries", "known_error": "In our tests on 8 metals, half of 23 measured Raman lines were met within 2.1%, but three were 13 to 15% off; none of those crystals had an imaginary mode at Γ."}, "notes": ["Only a few kinds of bond are examined in naming a mode's motion, so it may also stretch others.", "The lines' areas aren't calculated.", "The magnetic order has less symmetry than the atoms, and the modes are averaged over its domains, so any splitting that it causes is left out.", "Scattering by magnons is left out.", "The k-points can move a metal's low modes far: in our tests a denser mesh raised one by half in one metal, and made a large imaginary one real in another.", "Wavevectors q are in the reciprocal axes of the conventional cell. After ≡ comes the shortest equivalent one.", "The remaining notes are on the crystal's structure and ground state.", "r²SCAN puts the magnetic metals Cr, Fe and Co too low in energy beside many of their compounds, so one that has been made can seem unstable, most of all where that element is among its competing phases.", "r²SCAN can give a metal moments that are too large, or that the real one lacks, and can choose the wrong order."], "caution": "Some of these results are doubtful; see the notes after them.", "values": {"lines_allowed_by_symmetry": 15, "strongest_line_cm-1": null, "strongest_line_percent_of_area": null, "strongest_line_efficiency_1e-9_per_cm_per_sr": null, "total_efficiency_1e-9_per_cm_per_sr": null, "lines": [{"frequency_cm-1": 131, "symmetry": "Eg", "kinetic_energy_and_motion": "Fe 66%, Si 34%"}, {"frequency_cm-1": 145, "symmetry": "A1g", "kinetic_energy_and_motion": "Fe 69%, Si 31%"}, {"frequency_cm-1": 159, "symmetry": "B1g", "kinetic_energy_and_motion": "Fe 92%"}, {"frequency_cm-1": 163, "symmetry": "Eg", "kinetic_energy_and_motion": "Fe 86%"}, {"frequency_cm-1": 209, "symmetry": "B2g", "kinetic_energy_and_motion": "Fe 99%"}, {"frequency_cm-1": 220, "symmetry": "B1g", "kinetic_energy_and_motion": "Fe 79%, Si 21%"}, {"frequency_cm-1": 228, "symmetry": "Eg", "kinetic_energy_and_motion": "Fe 96%"}, {"frequency_cm-1": 263, "symmetry": "A1g", "kinetic_energy_and_motion": "Fe 99%"}, {"frequency_cm-1": 275, "symmetry": "B2g", "kinetic_energy_and_motion": "Fe 89%"}, {"frequency_cm-1": 295, "symmetry": "Eg", "kinetic_energy_and_motion": "Fe 52%, Si 47%; stretches Fe–Si"}, {"frequency_cm-1": 386, "symmetry": "B2g", "kinetic_energy_and_motion": "Si 65%, Fe 35%; stretches Fe–Si"}, {"frequency_cm-1": 413, "symmetry": "A1g", "kinetic_energy_and_motion": "Si 69%, Fe 31%; stretches Fe–Si"}, {"frequency_cm-1": 449, "symmetry": "B1g", "kinetic_energy_and_motion": "Si 71%, Fe 29%; stretches Fe–Si"}, {"frequency_cm-1": 487, "symmetry": "B2g", "kinetic_energy_and_motion": "Fe 78%, Si 22%; stretches Fe–Si"}, {"frequency_cm-1": 491, "symmetry": "Eg", "kinetic_energy_and_motion": "B 98%; stretches Fe–B"}], "optical_modes_by_where_symmetry_allows_them": {"Raman": "3A1g + 3B1g + 4B2g + 5Eg", "infrared": "3A2u + 7Eu", "neither Raman nor infrared": "A1u + 4A2g + 2B1u + B2u"}}, "structure": {"cell": {"a": 8.72, "c": 4.414}, "sites": [["Fe", "4b", 0, 0.5, 0.25], ["Fe", "16k", 0.0692, 0.2092, 0], ["Si", "8h", 0.1692, 0.6692, 0], ["B", "4a", 0, 0, 0.25]], "relaxed_in": "r²SCAN", "starting_structure": "a calculated one from the Materials Project"}, "ground_state": {"method": "r²SCAN", "program": "dft", "energy_above_hull_meV_per_atom": 45, "magnetic_order": "antiferromagnetic"}, "notes_on_the_results": {"notes": ["In r²SCAN the crystal has no gap, so any laser would be in resonance.", "An imaginary frequency means that in r²SCAN the crystal would distort along that vibration. Moving the atoms along the vibration at 113i cm⁻¹ would lower the space group to I4/m.", "An imaginary mode, A2g at 113i cm⁻¹, isn't Raman-active, and so isn't among the lines.", "Its harmonic spectrum, by frozen waves, has a mode of 133i cm⁻¹ at the zone-boundary point q = (0, 0, 1) ≡ (1, 0, 0), so the crystal may distort at 0 K, and all of this is for the undistorted structure. r²SCAN can invent an imaginary mode in a magnetic metal: in our test it gave a stable ferromagnet (hcp Co) a large one, in two programs."]}, "run_times": {"this_property": ["r²SCAN finite-difference Γ-point phonons with their ground state (32 atoms, 288 k-points, spin-polarised): 89 min on 32 vCPUs (AMD EPYC)."]}}